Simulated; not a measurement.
{"formula": "Li2RuO4", "space_group": "P4_122", "property": "band gap", "method": {"name": "HSE06, without phonons or spin–orbit coupling", "program": "dft", "known_error": "In our one test on a magnet of a 4d or 5d metal HSE06's gap was about 2 eV wider than the measured one, and in 44 magnetic insulators of 3d metals it missed by 0.7 eV on average."}, "notes": ["The remaining notes are on the crystal's structure and ground state.", "Without a U, r²SCAN can turn an insulating oxide or halide with moments into a metal.", "r²SCAN can give a metal moments that are too large, or that the real one lacks, and can choose the wrong order."], "caution": "Some of these results are doubtful; see the notes after them.", "structure": {"cell": {"a": 5.953, "c": 8.187}, "sites": [["Li", "4a", 0, 0.2354, 0], ["Li", "4c", 0.2585, 0.2585, 0.375], ["Ru", "4b", 0.5, 0.2238, 0], ["O", "8d", 0.0291, 0.2693, 0.7399], ["O", "8d", 0.2714, 0.4816, 0.9801]], "relaxed_in": "r²SCAN", "starting_structure": "a calculated one from the Alexandria database"}, "values": {"band_gap_eV": 0.53, "gap_type": "direct", "valence_top_at": "M", "conduction_bottom_at": "M", "least_direct_gap_eV": 0.53}, "ground_state": {"method": "r²SCAN", "program": "dft", "energy_above_hull_meV_per_atom": 44, "band_gap_eV": 0.0, "magnetic_order": "ferromagnetic"}, "notes_on_the_results": {"notes": ["Both edges belong to the majority spin.", "HSE06 can hold up moments and open a false gap in a compound of a 4d or 5d metal that is really a metal, as many ruthenates and molybdates are.", "The structure was relaxed as a metal's, since r²SCAN leaves it no gap.", "The remaining notes are on the crystal's structure and ground state.", "The ground state leaves out spin–orbit coupling, which is strong on Ru, and can change or remove the moments, and with them the order and any gap."]}, "run_times": {"this_property": ["HSE06 single point with band energies, 2 runs (28 atoms, 64 k-points, spin-polarised): 3.7 min (bands at 3 k-points) and 6.5 min (bands at 9 k-points) on 16 vCPUs (Intel Xeon).", "HSE06 single point with band energies (28 atoms, 64 k-points, bands at 9 k-points, spin-polarised): 4.0 min on 32 vCPUs (Intel Xeon).", "PBEsol+U single point, 6 runs (28 atoms, 8 k-points, spin-polarised): 13 to 21 s each on 4 vCPUs, summing to 99 s.", "PBEsol+U search for the lowest filling of the orbitals (28 atoms, 8 k-points, spin-polarised, light settings): 55 s on 4 vCPUs (AMD EPYC).", "Together these used 5.0 vCPU-hours."]}}